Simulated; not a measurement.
{"formula": "InAsSe3", "space_group": "C2/m", "property": "self-trapping of a carrier as a small polaron", "of": {"carrier": "electron"}, "method": {"name": "r²SCAN+rVV10 supercell at one k-point, searched from several distortions in PBEsol, with the carrier's self-interaction avoided by taking its energy from an orbital of the distorted, neutral cell and its forces from a run with a twentieth of it", "program": "VASP 6.6.1, with our DFT code for the permittivities", "known_error": "In 34 cases in oxides and halides, of which only three were free holes, it agreed with measurement on whether a carrier traps itself."}, "notes": ["A starting distortion around a single atom was calculated for As, and for no other element.", "Only a few of the crystal's bonds and sites were distorted, so a trap elsewhere isn't ruled out."], "caution": "The crystal's structure or ground state is in some doubt; see the notes after the results.", "values": {"trapping_energy_eV": 0.0}, "structure": {"cell": {"a": 16.908, "b": 3.679, "c": 10.614, "beta": 117.26}, "sites": [["In", "4i", 0.1568, 0, 0.3894], ["As", "4i", 0.441, 0, 0.2337], ["Se", "4i", 0.1451, 0, 0.9233], ["Se", "4i", 0.3182, 0, 0.4097], ["Se", "4i", 0.4313, 0, 0.8148]], "relaxed_in": "r²SCAN+rVV10", "starting_structure": "a calculated one from the Alexandria database"}, "ground_state": {"method": "r²SCAN+rVV10", "program": "our DFT code", "energy_above_hull_meV_per_atom": 102, "magnetic_order": "none"}, "notes_on_the_results": {"notes": ["The supercell has 50 atoms, and its images lie 10.6 Å apart. In that cell, at one mean-value k-point, away from Γ, VASP relaxed two starting distortions with PBEsol, in which none bound the electron, and then the likeliest of them with r²SCAN+rVV10. In r²SCAN+rVV10, at that k-point, the undistorted cell's lowest empty orbital is 56% on Se, 38% on As and 6% on In, counting only what lies within spheres about the atoms, which would miss much of it if it is s-like.", "No self-trapped electron was found. From the likeliest starting structure it spread too far to count as localised in both functionals, even when the forces that it exerts on the atoms were artificially increased. So the trapping energy is given as 0. A large polaron, wider than the cell, isn't ruled out.", "The remaining notes are on the crystal's structure and ground state.", "In r²SCAN+rVV10, a gap as narrow as this crystal's is often half the real one, or less."]}, "run_times": {"this_property": ["Our DFT code, r²SCAN single point, 2 runs (10 atoms): 11 s (36 k-points) and 21 s (144 k-points) on 4 vCPUs (AMD EPYC).", "Our DFT code, r²SCAN single point with band energies, 2 runs (10 atoms, 81 k-points): 9 s (bands at 52 k-points) and 15 s (bands at 132 k-points) on 16 vCPUs (AMD EPYC).", "Our DFT code, r²SCAN single point with band energies, 3 runs (10 atoms, 81 k-points, bands at 10 k-points): 13 to 17 s each on 4 vCPUs (AMD EPYC), summing to 44 s.", "Our DFT code, r²SCAN DFPT permittivity and Born charges with their ground state (10 atoms, 36 k-points): 2.7 min on 16 vCPUs (AMD EPYC).", "Our DFT code, r²SCAN DFPT Γ-point phonons with their ground state (10 atoms, 36 k-points): 16 min on 16 vCPUs (Intel Xeon)."]}}